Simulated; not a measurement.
{"formula": "NaAu(IO3)4", "space_group": "P1", "property": "point defect", "of": {"defect": "O vacancy", "site": ["O", "1a", 0.8456, 0.3395, 0.5509]}, "method": {"name": "r²SCAN supercell at one k-point, searched from several starting structures in PBEsol, corrected for its size, and set against HSE06's band edges", "program": "VASP 6.6.1, with our DFT code for the band edges and the permittivity, and pydefect 0.10.1 for the correction", "known_error": "Seven anion vacancies' levels were 0.6 eV from measured ones on average; formation energies were 0.5 eV off for Schottky and Frenkel pairs, nearly all in halides, and a like calculation of neutral oxygen vacancies was 0.8 eV off."}, "notes": ["The remaining notes are on the crystal's structure and ground state.", "A real form can lie above another if it is made at high pressure or temperature. DFT can also misrank two forms, as r²SCAN puts rutile above anatase, and hcp Co above bcc.", "In our tests on compounds of Rh, Ir, Pd, Pt or Au with oxygen or a halogen, the gap in r²SCAN was typically 30 to 50% narrower than HSE06's, which may itself be too wide."], "caution": "Some of these results are doubtful; see the notes after them.", "structure": {"cell": {"a": 5.56, "b": 7.022, "c": 8.223, "alpha": 106.17, "beta": 95.71, "gamma": 110.17}, "sites": [["Na", "1a", -0.0083, -0.007, 0.0094], ["Au", "1a", 0.2297, 0.0044, 0.464], ["I", "1a", 0.3263, 0.6311, 0.1607], ["I", "1a", 0.331, 0.7065, 0.6967], ["I", "1a", 0.6397, 0.3518, 0.8476], ["I", "1a", 0.708, 0.3058, 0.3309], ["O", "1a", 0.0369, 0.382, 0.0881], ["O", "1a", 0.089, 0.7833, 0.5749], ["O", "1a", 0.1112, 0.7863, 0.2296], ["O", "1a", 0.1803, 0.7228, 0.8811], ["O", "1a", 0.3134, 0.233, 0.691], ["O", "1a", 0.3508, 0.2209, 0.3452], ["O", "1a", 0.4657, 0.6452, 0.3725], ["O", "1a", 0.4893, 0.3127, 0.0283], ["O", "1a", 0.6051, 0.9645, 0.7715], ["O", "1a", 0.6492, 0.6214, 0.8821], ["O", "1a", 0.7081, 0.046, 0.221], ["O", "1a", 0.8456, 0.3395, 0.5509]], "relaxed_in": "r²SCAN", "starting_structure": "a measured one from the Crystallography Open Database"}, "values": {"stable_charges": null, "transition_levels": null, "formation_energy_with_fermi_level_at_valence_band_top_eV": null, "formation_energy_with_fermi_level_in_mid_gap_eV": null}, "ground_state": {"method": "r²SCAN", "program": "our DFT code", "energy_above_hull_meV_per_atom": 7, "magnetic_order": "none"}, "notes_on_the_results": {"notes": ["Charges from +2 to −2 were calculated, in a supercell of 72 atoms whose images lie 10.4 Å apart. There, at one mean-value k-point, away from Γ, VASP relaxed ten defect structures with PBEsol, and then, with r²SCAN, the best at each charge that the defect held. A relaxation stops, often at its first step in the second functional, once it is predicted to gain under 4 meV more in the first or 8 meV in the second, and that gain is counted. One that runs out of steps may have up to 50 meV left. The size correction (after Kumagai and Oba) uses a static permittivity of 7.1 to 10.3 by axis. Of two sites it is on the one that is lowest at a charge of +2, by 0.54 eV in PBEsol. Its other charges were started only there, and on another site its levels may differ. Of the twelve sites that O has, only three were calculated.", "The band edges are HSE06's, by our DFT code, 3.6 eV apart. Aligned by the mean electrostatic potential, HSE06's valence-band top lies 0.65 eV below r²SCAN's, and its conduction-band bottom 0.41 eV above r²SCAN's, whose gap is 2.53 eV with the supercell's settings. These values leave out spin–orbit coupling, which hardly changes the ground state's gap. Unless it is said below, a deep level stays put while those edges move, so its depth changes by that edge's shift.", "The defect's levels aren't settled, since at a charge of −2 a run didn't finish or didn't settle.", "The study goes on without counting those runs of the defect, so none of the numbers below is settled. That leaves no calculated state at a charge of −2, though one there may be stable. It may lie far lower, so any formation energy below may be far too high, and any charge beyond those that were calculated is a guess. As the Fermi level rises through the gap, the defect's charge goes from +2 to 0, then −1. (+2/0) lies 2.02 eV above the valence-band top and 1.57 eV below the conduction-band bottom. It takes more than one electron at once (negative U), and there the charge +1 lies 0.25 eV higher. (0/−1) lies 2.95 eV above the valence-band top and 0.65 eV below the conduction-band bottom. But one of the defect's orbitals is on the border between those that move with their band edge and those that don't, which leaves its acceptor level (between 2.95 and 3.36 eV above the valence-band top) unsettled.", "At a charge of +2, its nearest I (at first 1.81 Å away) moves about 0.65 Å outwards. At a charge of 0, its nearest I (at first 1.81 Å away) moves about 0.2 Å inwards. At a charge of −1, with one unpaired electron and 54% of the atoms' spin on one Au, its nearest I (at first 1.81 Å away) moves about 0.25 Å inwards.", "Formation energy, not settled: 1.17 eV with the Fermi level in mid-gap (−2.42 eV at the valence-band top and 0.98 eV at the conduction-band bottom), with a chemical potential, counted from the element at 0 K, of 0.00 eV for O, in equilibrium with solid Au₂O₃ from the Materials Project and solid NaIO₃ from the Materials Project. By these energies the crystal can't form from I₂ and O₂ at 1000 K and 1 bar (−1.06 eV for I and −1.10 eV for O), so the growth that needs the least of those gases is taken, whether or not it is the best. Where the energy is below zero, the defect would form until it had moved the Fermi level.", "At a charge of +1 the defect can capture an electron from the conduction-band bottom, which frees 1.83 eV. Its luminescence isn't settled, since its levels aren't, so these numbers are only for information. The atoms then move, by 7.1 amu^½ Å in mass-weighted distance, and give 0.85 eV to phonons, so the emission peaks at 0.98 eV. Of that relaxation, 0.20 eV is the correction for the cell's size, mostly for the ions' polarisation beyond it. The motion and its forces are only those within the cell. By the forces that set off that motion, the phonons' mean energy is 37 meV, and so the Huang–Rhys factor is 23. That makes the band 0.42 eV wide at half its height in the cold, and 0.53 eV at 300 K. The two states' parabolas cross 0.28 eV up, which is the classical barrier to capture without light. Any error in HSE06's gap passes into these energies. This capture is at the level (+1/0), 1.77 eV above the valence-band top and 1.83 eV below the conduction-band bottom. That isn't among the levels above, since the state at a charge of +1 misses being stable by 0.25 eV where it comes nearest. In that state, with one unpaired electron and 66% of the atoms' spin on one I and one O, its nearest I (at first 1.81 Å away) moves about 0.25 Å outwards.", "At a charge of −2 at least one starting structure didn't settle, or rearranged the whole cell, and is left out. It didn't settle on every site, so a lower one may have been missed.", "The remaining notes are on the crystal's structure and ground state.", "The crystal lies 7 meV per atom above another structure of this formula, a measured one (COD 4336341) in space group P2_1/c."]}, "run_times": {"this_property": ["Our DFT code, r²SCAN single point (18 atoms, 48 k-points): 43 s on 4 vCPUs (Intel Xeon).", "Our DFT code, HSE06 single point with band energies (18 atoms, 48 k-points, bands at 5 k-points): 3.5 min on 16 vCPUs (AMD EPYC).", "Our DFT code, r²SCAN single point with band energies (18 atoms, 72 k-points, bands at 4 k-points): 12 s on 16 vCPUs (AMD EPYC).", "Our DFT code, r²SCAN DFPT Γ-point phonons, permittivity and Born charges with their ground state (18 atoms, 60 k-points, further k-points of its own for the field's response): 1.8 min on 16 vCPUs (AMD EPYC).", "pydefect, finite-size charge corrections, 12 runs: 2 to 4 s each on 4 vCPUs (AMD EPYC), summing to 29 s.", "Its runs, timed or not, include those on the perfect crystal, and any on an element, but not those behind its hull of competing phases."]}}